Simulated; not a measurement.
{"formula": "Ba2Pb", "space_group": "Pnma", "property": "infrared spectrum", "method": {"name": "r²SCAN, from the harmonic vibrations at Γ and the Born charges", "program": "dft", "known_error": "In our tests of r²SCAN on 200 measured infrared and Raman lines of 41 crystals, half of the frequencies were within 1.6% and nine in ten within 7%, soft ones worst, but no intensity was compared with a measurement."}, "notes": ["By symmetry, the optical modes are 6Ag + 3B1g + 6B2g + 3B3g, seen in Raman spectra alone; 5B1u + 2B2u + 5B3u, seen in infrared spectra alone; and 3Au, seen in neither.", "The lines are at their harmonic, transverse frequencies. Stability away from Γ wasn't calculated. Intensities are areas, averaged over directions and for a mole of the formula as it's written. A relative one has the largest as 100, and is null where symmetry forbids the line. Brackets give the direction of the field that is absorbed. Only the main shares of the kinetic energy are given.", "The remaining notes are on the crystal's structure and ground state.", "The ground state's two gaps alone don't show whether spin–orbit coupling has inverted the bands.", "Without spin–orbit coupling, the gap in r²SCAN of a compound of Pb, Bi or Po can be far wider than the real one, as it is in PbTe and Bi₂Te₃."], "caution": "Some of these results are doubtful; see the notes after them.", "structure": {"cell": {"a": 8.855, "b": 5.741, "c": 10.702}, "sites": [["Ba", "4c", 0.0184, 0.25, 0.1791], ["Ba", "4c", 0.1547, 0.25, 0.5806], ["Pb", "4c", 0.2491, 0.25, 0.8995]], "relaxed_in": "r²SCAN", "starting_structure": "a calculated one from the Materials Project"}, "values": {"infrared_active_lines": 12, "strongest_line_cm-1": null}, "ground_state": {"method": "r²SCAN", "program": "dft", "energy_above_hull_meV_per_atom": 0, "magnetic_order": "none"}, "notes_on_the_results": {"notes": ["In r²SCAN the least direct gap is only 0.26 eV, under our limit of 0.3 eV, below which the response to a field may not be converged. So the spectrum's numbers are only as calculated, and none but the number of lines counts as a value.", "The Born charges, as means over directions and each element's atoms, are 1.99 for Ba and −3.99 for Pb. A line's dipole needn't follow from the mean Born charges, since their principal values run from 1.39 to 2.82 for Ba.", "Spin–orbit coupling may invert the bands, and these values, which leave it out, could then be far off."]}, "run_times": {"this_property": ["r²SCAN DFPT Γ-point phonons, permittivity and Born charges with their ground state (12 atoms, 90 k-points, further k-points of its own for the field's response): 2.8 min on 16 vCPUs (AMD EPYC)."]}}